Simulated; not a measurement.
{"formula": "YbAl2S4", "space_group": "Cccm", "property": "elastic stiffness", "method": {"name": "r²SCAN, from the stresses under strains of about 1% with the atoms relaxed, at 0 K", "program": "dft", "known_error": "In our tests of r²SCAN on semiconductors and insulators without moments, the bulk modulus was typically 6% from the measured one (167 crystals), and the shear modulus 4%, mostly too high (57)."}, "notes": ["The constants are the independent ones, in Voigt's notation, with x along a and y in the plane of a and b.", "The first three moduli are a polycrystal's, as Hill's means of Reuss's and Voigt's bounds, and they give the sound speeds and the Debye temperature. The hydrostatic bulk modulus is a single crystal's, in the limit of zero pressure. The minimum conductivity is Cahill's estimate of what vibrations alone would carry in the same solid fully disordered, at high temperature, and isn't the crystal's.", "An elastically stable crystal can still have unstable vibrations.", "The values leave out spin–orbit coupling.", "The remaining notes are on the crystal's structure and ground state.", "r²SCAN binds trivalent Yb too weakly, by about 0.6 eV for each Yb atom beyond its usual error, and divalent YbCl₂ by 0.4, in our tests against measurement.", "r²SCAN puts ytterbium's filled 4f states too high, so the real gap may be much wider than r²SCAN's.", "With spin–orbit coupling a gap in r²SCAN is usually too narrow, so it needn't be nearer the real one than the gap without."], "structure": {"cell": {"a": 5.947, "b": 10.077, "c": 10.096}, "sites": [["Yb", "4a", 0, 0, 0.25], ["Al", "8l", 0.0013, 0.2633, 0], ["S", "8k", 0.25, 0.25, 0.1689], ["S", "8l", 0.2298, 0.918, 0]], "relaxed_in": "r²SCAN", "starting_structure": "a guess, made by putting other elements into another crystal's structure, and relaxing or resizing it with learned potentials"}, "values": {"bulk_modulus_GPa": 46.1, "shear_modulus_GPa": 28.2, "young_modulus_GPa": 70.4, "poisson_ratio": 0.25, "elastically_stable": true, "elastic_constants_GPa": {"C11": 150, "C12": 22.9, "C13": 24.0, "C22": 72.2, "C23": 20.4, "C33": 78.2, "C44": 14.9, "C55": 28.8, "C66": 31.2}, "density_g_per_cm3": 3.9, "hydrostatic_bulk_modulus_GPa": 43.8, "bulk_modulus_bounds_GPa": [43.8, 48.3], "shear_modulus_bounds_GPa": [26.0, 30.5], "universal_anisotropy_index": 0.98, "bulk_over_shear_modulus": 1.63, "young_moduli_along_x_y_z_GPa": [138, 64.9, 70.3], "linear_compressibilities_along_x_y_z_per_TPa": [3.68, 10.1, 9.01], "longitudinal_sound_speed_km_per_s": 4.63, "transverse_sound_speed_km_per_s": 2.69, "mean_sound_speed_km_per_s": 2.99, "debye_temperature_K": 319, "minimum_lattice_thermal_conductivity_W_per_m_K": 0.72}, "ground_state": {"method": "r²SCAN", "program": "dft", "energy_above_hull_meV_per_atom": 1, "magnetic_order": "none"}, "run_times": {"this_property": ["r²SCAN relaxation in a fixed cell for the elastic constants, 6 runs (14 atoms, 75 k-points, 4 steps): 6 to 24 s each on 16 vCPUs, summing to 88 s."]}}